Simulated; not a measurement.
{"material": "amorphous SiO₂/largely crystalline HfO₂ with an oxide layer of 75% Ga and 25% Ba", "family": "dipole layers between amorphous silica and largely crystalline hafnia", "design": {"dopant": "Ga", "codopant": "Ba", "share": 25}, "added_cations_1e14_per_cm2": {"Ba": 1.81, "Ga": 5.44}, "method": "Learned potentials made this structure. NEP89 quenched the two films, and PET-MAD relaxed them, and then, with every mass set to 25 u, melted the middle of the stack at 5000 K, held it at 3200 K for 4.5 ps, cooled it to 1400 K in 9 ps and then to 100 K, and relaxed it. r²SCAN at 500 eV (PAW, Γ point, dipole correction) then relaxed it for up to 12 steps, towards 0.12 eV/Å. Atoms tagged 0 stayed where the potentials put them, and those tagged 2 moved as one body. The undoped stacks' and crystalline oxides' values were calculated beforehand in the DFT code, with the same PAW files. A threshold shift is the vacuum step of a blank, which is the same stack with a layer of HfO₂, less this stack's.", "check_against_measurements": "This method missed its check: for six elements, differences between mean shifts were 0.32 V off, where 0.25 was allowed and predicting no change gives 0.44. That supports a large change's direction, and not its size. The other quantities are unchecked. No measured shift was compared for Ba. No measured shift was compared for Ga.", "limits": "There is no silicon channel, gate metal or fixed charge, and the layer was put at the interface by hand. The potentials have no explicit long-range electrostatics. PET-MAD's energies favour large dipoles more than r²SCAN's do, so it probably exaggerates differences between layers. The slab's free faces can set its gap. The melt's height is fixed by an assumed volume for each oxide, which the added thickness mostly repeats.", "note": "This is one small glass. Its step scatters from glass to glass by 0.6 to 1.2 V, depending on the layer, so only the mean of many is a prediction. A state's shares are as the DFT code divides it among the atoms, and another division would give other shares.", "zero_of_the_shifts": "The blank only adds HfO₂ to HfO₂, which should shift nothing, yet its vacuum step lies 0.26 ± 0.05 V from that of the stack with no layer, for an unknown cause. So the zero of these shifts is unsure by about that much, and those from the blank were mostly more negative than the measured ones.", "threshold_shift_of_all_cells_V": {"mean": -0.39, "standard_error": 0.079, "cells": 128, "mean_from_the_stack_with_no_layer": -0.126}, "r2SCAN": {"vacuum_step_hafnia_less_silica_eV": -0.908, "slab_gap_eV": 3.77, "highest_filled_state_shares": {"Si": 0.0, "O": 0.94, "Hf": 0.05, "Ga": 0.01, "Ba": 0.0}, "lowest_empty_state_shares": {"Si": 0.05, "O": 0.57, "Hf": 0.07, "Ga": 0.29, "Ba": 0.02}, "threshold_shift_V": -1.494, "largest_force_left_eV_per_angstrom": 0.091, "dopants": {"Ba": {"effective_coordination_number": 6.11, "oxygen_bond_angstrom": 2.831, "share_of_its_oxygens_on_Si": 0.71, "share_of_its_oxygens_on_Hf": 0.36}, "Ga": {"effective_coordination_number": 3.9, "oxygen_bond_angstrom": 1.846, "share_of_its_oxygens_on_Si": 0.65, "share_of_its_oxygens_on_Hf": 0.35}}, "Si_O_Si_bridges": 39, "oxygens_on_one_Si": 18, "O_O_bonds": 0}, "structure_from_the_learned_potentials": {"cell_angstrom": [10.5, 10.5, 29.0], "elements": "Si O O O O O Si Si Si O O Si O O O O Si O Si O O Si Si O O O Si O O Si O O Si Si O Si O Si O O Si Si Si O O O O O Si O O O O O O O O O Si O O O Si O Si O Si O O O Si O Hf Hf Hf O O O O O O O O O O O O Hf Hf Hf O O Hf Hf Hf O Hf Hf O Hf Hf O O O O O Hf O O O Hf Hf O Hf O O O Hf O Hf O O O O O O O O Hf O O O O O O Hf Hf Hf O Hf O O O O Ga Ba O O Ga O Ga O Ga O O Ga Ga O O O O Ba O", "tags": "1110001011101001010110000001010001111000110010010101001010110110100101012222112221122111111211222121212111221111211122122111122222122121222111221111111111111111111", "positions_angstrom": [[0.956, 4.799, 16.105], [9.245, 5.285, 9.948], [4.389, 10.263, 9.91], [1.648, 9.165, 5.718], [3.771, 7.743, 5.341], [7.476, 1.032, 5.982], [0.863, 2.769, 12.424], [8.667, 5.42, 8.395], [8.662, 5.398, 14.454], [2.112, 3.684, 12.876], [6.938, 3.947, 10.593], [5.131, 8.196, 6.128], [2.069, 5.975, 15.974], [7.151, 5.95, 8.275], [3.136, 3.356, 7.284], [6.825, 6.901, 11.372], [9.757, 3.975, 6.372], [5.013, 4.52, 17.398], [4.71, 3.02, 7.256], [4.554, 3.187, 11.339], [1.541, 4.43, 9.386], [0.182, 9.459, 6.334], [2.316, 7.725, 6.037], [6.136, 0.165, 8.004], [9.752, 8.157, 5.997], [8.655, 4.036, 7.561], [6.038, 0.501, 6.444], [2.304, 9.448, 11.25], [9.465, 2.635, 5.567], [0.409, 4.887, 10.507], [4.958, 1.707, 6.318], [1.26, 6.576, 5.618], [10.224, 6.617, 6.182], [3.791, 9.062, 10.8], [4.501, 1.307, 13.545], [5.733, 2.91, 10.308], [0.641, 0.257, 15.43], [5.891, 5.716, 7.286], [1.317, 1.88, 8.585], [0.708, 3.971, 7.089], [5.97, 0.057, 9.61], [3.951, 0.306, 14.722], [0.189, 0.71, 8.744], [9.818, 6.382, 7.754], [7.269, 9.076, 12.951], [0.458, 9.828, 7.91], [9.933, 0.17, 5.619], [6.404, 1.39, 10.472], [9.016, 1.282, 6.335], [0.011, 3.476, 11.24], [6.062, 6.858, 6.112], [0.071, 0.205, 10.289], [9.345, 1.273, 7.956], [4.539, 5.926, 8.177], [3.626, 7.65, 10.004], [2.402, 7.455, 7.647], [8.758, 5.306, 12.851], [9.585, 5.311, 5.444], [1.089, 10.471, 11.549], [0.965, 8.186, 14.847], [4.741, 8.423, 7.698], [4.856, 8.655, 11.975], [1.158, 9.709, 14.344], [5.104, 2.772, 8.8], [6.49, 8.43, 11.665], [5.697, 9.625, 5.621], [1.774, 3.389, 8.155], [0.915, 6.074, 11.377], [5.662, 4.224, 6.686], [1.665, 1.436, 11.89], [3.788, 7.325, 8.454], [6.797, 9.343, 10.327], [4.37, 4.518, 23.22], [7.87, 9.77, 23.238], [6.12, 1.853, 22.123], [7.87, 0.738, 21.845], [2.625, 7.326, 20.005], [0.383, 9.867, 12.886], [6.122, 8.476, 23.607], [4.371, 3.265, 21.635], [7.874, 8.519, 21.652], [6.06, 4.806, 19.786], [7.728, 10.003, 15.673], [6.118, 5.665, 23.652], [6.117, 0.419, 23.659], [7.877, 4.62, 17.794], [6.06, 2.236, 20.076], [4.38, 3.143, 16.097], [4.212, 8.508, 19.42], [6.088, 6.069, 18.238], [6.147, 7.675, 19.944], [4.37, 0.737, 21.838], [9.514, 5.891, 18.428], [0.98, 3.365, 19.459], [4.37, 9.772, 23.234], [0.87, 0.739, 21.838], [0.87, 4.519, 23.225], [7.668, 3.368, 19.593], [4.372, 8.517, 21.651], [6.233, 0.28, 16.969], [7.868, 4.517, 23.223], [10.154, 5.238, 15.178], [2.62, 0.422, 23.656], [9.353, 2.096, 16.357], [7.594, 10.079, 18.339], [4.118, 2.235, 18.011], [2.622, 7.108, 22.132], [9.616, 3.226, 23.598], [9.424, 2.009, 19.889], [2.775, 9.86, 14.101], [4.323, 3.518, 19.527], [1.062, 8.521, 19.444], [9.623, 8.478, 23.608], [8.056, 8.571, 19.525], [7.878, 7.155, 18.086], [2.587, 9.911, 19.82], [7.871, 5.993, 21.84], [9.619, 1.856, 22.127], [4.606, 7.276, 17.915], [9.622, 7.109, 22.133], [2.622, 5.666, 23.653], [9.907, 9.745, 19.214], [1.628, 3.382, 15.682], [9.651, 7.289, 20.02], [2.64, 2.041, 20.004], [2.621, 3.226, 23.59], [0.865, 3.266, 21.641], [9.621, 0.421, 23.659], [2.62, 1.855, 22.121], [7.87, 3.266, 21.638], [4.348, 4.039, 14.351], [9.62, 5.666, 23.653], [0.872, 5.99, 21.839], [2.151, 9.092, 17.601], [0.87, 8.516, 21.651], [9.392, 0.942, 18.213], [0.87, 9.772, 23.234], [6.121, 7.108, 22.131], [6.119, 3.224, 23.592], [2.802, 0.688, 18.27], [9.64, 4.517, 19.826], [8.017, 6.827, 14.971], [4.371, 5.991, 21.834], [2.62, 8.478, 23.605], [3.826, 2.955, 12.964], [7.411, 1.441, 13.498], [0.373, 4.537, 17.614], [7.761, 4.126, 14.92], [7.778, 5.366, 11.351], [0.391, 7.27, 17.854], [7.634, 8.54, 14.662], [2.572, 4.483, 19.372], [1.586, 7.704, 16.517], [7.57, 2.014, 18.01], [4.754, 10.155, 18.248], [0.376, 2.05, 15.328], [7.802, 3.193, 16.491], [0.91, 1.627, 18.144], [10.311, 2.344, 13.579], [6.169, 2.141, 15.933], [5.179, 9.98, 15.369], [2.477, 6.34, 13.204], [3.354, 1.237, 15.936]]}, "structure_after_r2SCAN": {"cell_angstrom": [10.5, 10.5, 29.0], "elements": "Si O O O O O Si Si Si O O Si O O O O Si O Si O O Si Si O O O Si O O Si O O Si Si O Si O Si O O Si Si Si O O O O O Si O O O O O O O O O Si O O O Si O Si O Si O O O Si O Hf Hf Hf O O O O O O O O O O O O Hf Hf Hf O O Hf Hf Hf O Hf Hf O Hf Hf O O O O O Hf O O O Hf Hf O Hf O O O Hf O Hf O O O O O O O O Hf O O O O O O Hf Hf Hf O Hf O O O O Ga Ba O O Ga O Ga O Ga O O Ga Ga O O O O Ba O", "tags": "1110001011101001010110000001010001111000110010010101001010110110100101012222112221122111111211222121212111221111211122122111122222122121222111221111111111111111111", "positions_angstrom": [[0.664, 4.636, 16.022], [9.217, 5.294, 9.941], [4.342, 10.256, 9.882], [1.648, 9.165, 5.718], [3.771, 7.743, 5.341], [7.476, 1.032, 5.982], [0.691, 2.705, 12.388], [8.667, 5.42, 8.395], [8.428, 5.321, 14.354], [1.941, 3.636, 12.8], [6.898, 3.935, 10.543], [5.131, 8.196, 6.128], [1.797, 5.786, 15.9], [7.151, 5.95, 8.275], [3.136, 3.356, 7.284], [6.682, 6.873, 11.356], [9.757, 3.975, 6.372], [4.464, 4.346, 17.335], [4.71, 3.02, 7.256], [4.528, 3.15, 11.342], [1.521, 4.413, 9.394], [0.182, 9.459, 6.334], [2.316, 7.725, 6.037], [6.136, 0.165, 8.004], [9.752, 8.157, 5.997], [8.655, 4.036, 7.561], [6.038, 0.501, 6.444], [2.226, 9.445, 11.18], [9.465, 2.635, 5.567], [0.363, 4.847, 10.506], [4.958, 1.707, 6.318], [1.26, 6.576, 5.618], [10.224, 6.617, 6.182], [3.727, 9.07, 10.787], [4.177, 1.164, 13.396], [5.706, 2.889, 10.306], [0.315, 0.068, 15.297], [5.891, 5.716, 7.286], [1.317, 1.88, 8.585], [0.708, 3.971, 7.089], [5.93, 0.037, 9.606], [3.655, 0.162, 14.581], [0.189, 0.71, 8.744], [9.818, 6.382, 7.754], [7.17, 9.021, 12.983], [0.458, 9.828, 7.91], [9.933, 0.17, 5.619], [6.358, 1.363, 10.48], [9.016, 1.282, 6.335], [-0.092, 3.413, 11.157], [6.062, 6.858, 6.112], [-0.02, 0.196, 10.259], [9.345, 1.273, 7.956], [4.539, 5.926, 8.177], [3.61, 7.651, 9.998], [2.402, 7.455, 7.647], [8.668, 5.307, 12.774], [9.585, 5.311, 5.444], [0.973, 10.405, 11.515], [0.655, 7.994, 14.704], [4.741, 8.423, 7.698], [4.777, 8.685, 11.979], [0.889, 9.518, 14.236], [5.104, 2.772, 8.8], [6.403, 8.409, 11.673], [5.697, 9.625, 5.621], [1.774, 3.389, 8.155], [0.874, 6.016, 11.391], [5.662, 4.224, 6.686], [1.521, 1.362, 11.924], [3.788, 7.325, 8.454], [6.739, 9.321, 10.338], [3.897, 4.299, 23.002], [7.397, 9.551, 23.02], [5.647, 1.634, 21.905], [7.397, 0.519, 21.627], [2.148, 7.111, 19.783], [0.189, 9.727, 12.756], [5.649, 8.257, 23.389], [3.898, 3.046, 21.417], [7.401, 8.301, 21.434], [5.633, 4.607, 19.612], [7.449, 9.941, 15.767], [5.645, 5.446, 23.434], [5.644, 0.2, 23.441], [7.396, 4.469, 17.579], [5.622, 2.023, 19.852], [3.87, 3.028, 15.969], [3.72, 8.295, 19.198], [5.635, 5.909, 18.083], [5.664, 7.426, 19.725], [3.897, 0.518, 21.62], [9.061, 5.711, 18.216], [0.521, 3.152, 19.256], [3.897, 9.553, 23.017], [0.397, 0.52, 21.62], [0.397, 4.3, 23.007], [7.219, 3.175, 19.386], [3.899, 8.298, 21.433], [5.765, 0.254, 16.945], [7.396, 4.299, 23.005], [9.879, 5.091, 15.114], [2.147, 0.203, 23.438], [8.954, 1.974, 16.132], [7.027, 9.986, 18.354], [3.779, 1.972, 17.844], [2.149, 6.889, 21.914], [9.144, 3.007, 23.38], [8.986, 1.783, 19.655], [2.516, 9.634, 14.019], [3.89, 3.331, 19.319], [0.591, 8.32, 19.252], [9.15, 8.259, 23.39], [7.585, 8.391, 19.33], [7.422, 7.003, 17.876], [2.096, 9.715, 19.654], [7.398, 5.774, 21.622], [9.146, 1.637, 21.909], [4.157, 7.1, 17.67], [9.149, 6.89, 21.915], [2.149, 5.448, 23.435], [9.429, 9.506, 18.893], [1.388, 3.22, 15.638], [9.191, 7.086, 19.806], [2.168, 1.826, 19.773], [2.148, 3.007, 23.372], [0.392, 3.047, 21.423], [9.148, 0.202, 23.442], [2.147, 1.636, 21.903], [7.397, 3.047, 21.42], [4.085, 3.977, 14.265], [9.147, 5.447, 23.435], [0.399, 5.772, 21.621], [1.773, 8.877, 17.46], [0.398, 8.298, 21.433], [8.933, 0.734, 17.959], [0.397, 9.554, 23.016], [5.648, 6.89, 21.913], [5.646, 3.005, 23.374], [2.36, 0.483, 18.104], [9.145, 4.318, 19.603], [7.801, 6.747, 14.906], [3.898, 5.772, 21.616], [2.147, 8.26, 23.387], [3.632, 2.863, 12.866], [7.124, 1.318, 13.466], [-0.007, 4.348, 17.484], [7.465, 4.06, 14.716], [7.691, 5.372, 11.292], [-0.046, 7.071, 17.638], [7.444, 8.488, 14.729], [2.118, 4.265, 19.208], [1.233, 7.492, 16.382], [7.153, 1.853, 17.767], [4.266, 9.956, 18.086], [0.087, 1.878, 15.28], [7.379, 3.077, 16.264], [0.458, 1.425, 17.874], [10.122, 2.292, 13.52], [5.732, 2.088, 15.768], [4.914, 9.901, 15.245], [2.462, 6.229, 13.21], [2.964, 1.068, 15.753]]}, "run_times": ["melt and quench of 2 cells with the learned potential PET-MAD, 64 runs (163 atoms): 2,168 to 7,586 s each on 4 vCPUs (AMD EPYC, Intel Xeon).", "r²SCAN relaxation, 128 runs (163 atoms): 116 to 710 s each on 16 vCPUs (AMD EPYC, Intel Xeon).", "HSE06 single point, 4 runs (163 atoms): 454 to 679 s each on 16 vCPUs (AMD EPYC)."]}